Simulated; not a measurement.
{"formula": "Co2SbAs", "space_group": "Pmmn", "property": "orbital make-up of the electronic states", "method": {"name": "r²SCAN, with Löwdin's projections of the states", "program": "our DFT code", "known_error": "In our tests on 61 crystals, our DFT code and VASP agreed within 0.05 eV on a centre and 1 point on a share nine times in ten, but another choice of orbitals often changes a share by 10 to 60% of itself, and typically moves a centre by 0.1 eV, or by 0.3 for an early metal's d and 0.7 for a metal's p."}, "notes": ["Our DFT code projects the states on free atoms' orbitals, made orthogonal by Löwdin's method, and our own script averages over energy, so counts and shares are approximate.", "A shell's centre is the mean energy of the middle 80% of its filled states, over all its element's atoms, and its marks are the means around their 10% and 90% points. Its count includes its share of the bonds, so a formally empty shell has one too.", "Energies are from the Fermi level, and states are counted down to −12 eV, or −17 for Sb 5s, Sb 5p, As 4s and As 4p. A shell may have gaps between its marks, so its centre is a mean and needn't be a level. Weight in a distant band can pull a mark far out, and the centre too.", "Densities of states are of both spins, and are converged to about 5%, except beside narrow peaks and in dips. Those at the Fermi level are averaged over about 0.1 eV, so beside a steep edge they take in its tail.", "The rest of the states lies in shells that aren't named, such as most elements' outer s, or in no orbital, as between the atoms. Most metals' empty p shells aren't projected on, so their neighbours' counts and shares take in part of that weight.", "These states are calculated without spin–orbit coupling, which would split Sb 5p.", "The remaining notes are on the crystal's structure and ground state.", "r²SCAN puts the magnetic metals Cr, Fe and Co too low in energy beside many of their compounds, so one that has been made can seem unstable, most of all where that element is among its competing phases."], "caution": "The crystal's structure or ground state is in some doubt; see the notes after the results.", "structure": {"origin_choice": 2, "cell": {"a": 3.708, "b": 5.106, "c": 6.367}, "sites": [["Co", "4e", 0.25, 0.0055, 0.2238], ["Sb", "2a", 0.25, 0.25, 0.5844], ["As", "2b", 0.25, 0.75, 0.9148]], "relaxed_in": "r²SCAN", "starting_structure": "a calculated one from the Open Quantum Materials Database"}, "values": {"filled_shells": {"Co 3d": {"electrons_per_atom": 8.0, "centre_eV": -1.93, "lower_mark_eV": -4.1, "upper_mark_eV": -0.7}, "Sb 5s": {"electrons_per_atom": 1.7, "centre_eV": -10.06, "lower_mark_eV": -12.1, "upper_mark_eV": -5.4}, "Sb 5p": {"electrons_per_atom": 3.4, "centre_eV": -4.16, "lower_mark_eV": -7.7, "upper_mark_eV": -1.7}, "As 4s": {"electrons_per_atom": 1.7, "centre_eV": -11.95, "lower_mark_eV": -13.4, "upper_mark_eV": -7.8}, "As 4p": {"electrons_per_atom": 3.6, "centre_eV": -4.43, "lower_mark_eV": -6.8, "upper_mark_eV": -2.0}}, "states_at_the_fermi_level_per_eV_per_atom": 0.5, "mean_states_per_eV_per_atom_in_ranges_from_the_fermi_level": {"−1.5 to 0 eV": 1.33, "−0.3 to 0 eV": 0.51, "0 to 0.3 eV": 0.49, "0 to 1.5 eV": 0.56}, "shares_at_the_fermi_level_percent": {"Co 3d": 70, "As 4p": 12, "Sb 5p": 11, "Sb 5s": 2, "As 4s": 1, "the rest": 4}, "states_at_the_fermi_level_per_eV_per_atom_of_its_element": {"Co 3d": 0.7, "Sb 5s": 0.038, "Sb 5p": 0.22, "As 4s": 0.017, "As 4p": 0.24}}, "ground_state": {"method": "r²SCAN", "program": "our DFT code", "energy_above_hull_meV_per_atom": 64, "magnetic_order": "antiferromagnetic"}, "notes_on_the_results": {"notes": ["Within 1.5 eV of the Fermi level the density of states, per eV and atom and averaged over about 0.1 eV, is highest (2.42) at −0.95 eV. It stays above half of that from −1.68 to −0.73 eV, which reaches beyond those 1.5 eV. Within 1.5 eV of the Fermi level it is lowest (0.45) at +0.90 eV.", "The remaining notes are on the crystal's structure and ground state.", "Learned potentials relaxed some other structures of this formula and put them higher, and DFT didn't calculate them, so one may still be lower.", "DFT often gives a metal weak moments that the real one lacks, so this one's may not be real.", "In its magnetic order, a distortion strains the crystal by up to 0.2%, which is averaged out in the structure that is given."]}, "run_times": {"this_property": ["Our DFT code, r²SCAN single point with density of states (16 atoms, 252 k-points, 1,430-point k-mesh for the density of states, spin-polarised): 1.7 min on 16 vCPUs (AMD EPYC)."]}}